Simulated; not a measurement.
{"formula": "SrTe", "space_group": "Fm-3m", "property": "self-trapping of a carrier as a small polaron", "of": {"carrier": "hole"}, "method": {"name": "r²SCAN+rVV10 supercell at one k-point, searched from several distortions in PBEsol, with the carrier's self-interaction avoided by taking its energy from an orbital of the distorted, neutral cell and its forces from a run with a twentieth of it", "program": "VASP 6.6.1, with our DFT code for the permittivities", "known_error": "In 34 cases in oxides and halides, of which only three were free holes, it agreed with measurement on whether a carrier traps itself."}, "notes": ["A starting distortion around a single atom was calculated for Te, and for no other element.", "The values leave out spin–orbit coupling.", "The remaining notes are on the crystal's structure and ground state.", "The gap in r²SCAN+rVV10 is typically 20 to 30% too narrow, by our tests.", "With spin–orbit coupling a gap in r²SCAN+rVV10 is usually too narrow, so it needn't be nearer the real one than the gap without."], "structure": {"cell": {"a": 6.666}, "sites": [["Sr", "4a", 0, 0, 0], ["Te", "4b", 0.5, 0.5, 0.5]], "relaxed_in": "r²SCAN+rVV10", "starting_structure": "a calculated one from the Materials Project"}, "values": {"trapping_energy_eV": 0.0}, "ground_state": {"method": "r²SCAN+rVV10", "program": "our DFT code", "energy_above_hull_meV_per_atom": 0, "magnetic_order": "none"}, "notes_on_the_results": {"notes": ["The supercell has 54 atoms, and its images lie 14.1 Å apart. In that cell, at one mean-value k-point, away from Γ, VASP relaxed one starting distortion with PBEsol, in which it never bound the hole, and then that one with r²SCAN+rVV10. In r²SCAN+rVV10, at that k-point, the undistorted cell's highest filled orbital is 95% on Te and 5% on Sr, counting only what lies within spheres about the atoms.", "No self-trapped hole was found. From the likeliest starting structure it spread too far to count as localised in both functionals, even when the forces that it exerts on the atoms were artificially increased. So the trapping energy is given as 0. A large polaron, wider than the cell, isn't ruled out."]}, "run_times": {"this_property": ["Our DFT code, r²SCAN single point, 2 runs (2 atoms): 5 s (8×8×8 k-mesh) and 6 s (5×5×5 k-mesh) on 4 vCPUs (AMD EPYC).", "Our DFT code, r²SCAN single point with band energies, 3 runs (2 atoms, 5×5×5 k-mesh): from 4 s (bands at 6 k-points) to 6 s (bands at 12 k-points) on 4 vCPUs (AMD EPYC), summing to 16 s.", "Our DFT code, r²SCAN DFPT Γ-point phonons, permittivity and Born charges with their ground state (2 atoms, 6×6×6 k-mesh, further k-points of its own for the field's response): 11 s on 4 vCPUs (AMD EPYC).", "pydefect, finite-size charge corrections, 2 runs: 3 s each on 4 vCPUs (AMD EPYC)."]}}